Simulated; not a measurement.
{"property": "hyperfine couplings of a paramagnetic defect, as ESR and ENDOR would see them", "host": "wurtzite ZnO", "formula": "ZnO", "defect": "Ag on a site of Zn next to Ga on a site of Zn", "symbol": "Ag_Zn–Ga_Zn", "charge": 1, "spin_S": "1/2", "method": "Every coupling is calculated by DFT, and not measured, in the plane-wave PAW program VASP 6.6.1 (a patched build), with the tensors as in Szász, Hornos, Marsman and Gali (Phys. Rev. B 88, 075202). Each is under its method's name: the screened hybrid HSE06; DD-PBE0, an unscreened hybrid with a share of 1/ε∞ = 0.229 of exact exchange (with ε∞ from r²SCAN in our DFT code); the meta-GGA r²SCAN; or the GGA PBEsol. With less exact exchange a trapped carrier tends to spread further. The cell has 140 sites, on r²SCAN's lattice from our DFT code, with the Γ point alone, a cutoff of 405 eV and the PAW files Ag_sv_GW, Ga_d_GW, O and Zn_GW. The starting structure and the spin came from an earlier search over sites, shapes and spins, in r²SCAN and HSE06 in our DFT code. HSE06 relaxed it at that spin, aiming at forces under 0.05 eV/Å. Each method was then made self-consistent at that one structure and spin, from HSE06's orbitals. To show the one k-point's error, which is probably smaller in the hybrids, PBEsol was also run on a 2×2×2 Monkhorst–Pack mesh. The contact term includes VASP's perturbative term for the core's polarisation at Ag and O, which VASP finds with a GGA's potential in every method. It leaves out the frozen core's polarisation at Ga and Zn. The calculation is scalar-relativistic, with no spin–orbit coupling, and so has no g shift and no orbital term. It has no vibrations either. Nuclear spins, moments and abundances are from EasySpin's table, after Stone (IAEA INDC(NDS)-0658 and 0650). For Zn the quadrupole moment is from Stone's later table (INDC(NDS)-0833).", "lab_check": "For transition-metal guests' own nuclei, the method missed its check against 28 measured couplings: HSE06's median error in a coupling's size was 39%, with 8 within 30%. DD-PBE0's was 39%, r²SCAN's 51% and PBEsol's 48%. Even the 16 d³ and d⁵ ions of V to Fe, which have little orbital moment, were all too small in size in HSE06, by 30 to 57%. The 5 d⁷ and d⁸ ions of Co, Ni and Cu, whose orbital term is left out, were all too large, by 15 to 216%. For nuclei other than transition-metal guests' own, the method passed its check against 73 measured couplings of 45 centres: HSE06's median error in a coupling's size was 7%, with 65 within 30%. DD-PBE0's was 7%, r²SCAN's 10% and PBEsol's 19%. HSE06's median error in 16 measured quadrupole couplings' sizes was 8%, and 58 of 71 centres had the point group of their source's model. Signs weren't checked, and many of the measured values were read from abstracts or from others' tables. Another 8 measured centres have no finished calculation.", "known_error": "In tests in HSE06 on a few centres, the largest coupling of the atom with the most spin changed by up to 7% in a cell twice as large (5 centres, in SiC, AlN, Si₃N₄ and HfO₂), by up to 3% with a higher cutoff and finer grids (9 centres), and by under 1% when relaxed further (10). In the first two of those tests, weaker couplings changed by up to 11% and 6%. All of those were at the Γ point. For five more centres in smaller cells of InGaZnO₄, In₂O₃ and ZnO, three of them at a mean-value point, the higher cutoff and finer grids changed none by over 4%. In narrower gaps the spin reaches further, and the errors are larger: for Se⁺ in Si, in PBEsol, 512 sites on a mesh changed the nearest Si's coupling by about 20%, and a weaker one by over a factor of two. Each PAW file was tested on a few small radicals or free ions, against all-electron X2C in PySCF in the same functional, with the coupling's operator by our own code. Each isotope below has VASP's error in a for the worst test with s-like spin, and for the worst with pure p or d spin, whose a comes from polarisation alone, where there was such a test. Those errors are percentages of the all-electron HSE06 value, and a positive one lies on the side away from zero. With p or d spin, much of r²SCAN's and PBEsol's difference from HSE06 in a is this error in the core's treatment, so b and the atoms' spins compare the functionals more fairly. The field gradients weren't tested in that way. Quadrupole couplings of B, Zn, Ga, Ge and In may be somewhat off. Searching 61 defects again, with three times the random moves, found a lower state at 7 of their 183 stable charges (4%).", "definitions": "Couplings are for H = S·A·I, with the state's whole spin S, and include the sign of the isotope's magnetic moment. The isotropic part a is the contact term. The axial part b is half of the dipolar principal value of largest size, so an axial tensor has a + 2b along its axis and a − b across it. At g = 2, 28.0 MHz splits a line by 1 mT. Vzz is the electric field gradient's principal value of largest size, and η is |Vxx − Vyy|/|Vzz|. In the methods other than HSE06, b and Vzz are from the principal values whose axes lie nearest to HSE06's. An atom's spin is the net spin, in electrons, of all the space that is nearer to it than to any other atom, so a vacancy's is shared among its neighbours. The parts by angular momentum are those within its PAW sphere, which misses much of a diffuse orbital and can take in some of a neighbour's. Places are in Å from the defect's middle. They and the axes are in the Cartesian frame of the primitive cell below. A small v is a vacancy.", "notes": ["Spin lies in the d shell of Ag. Except in high-spin d⁵ and octahedral d³, the missing orbital term can change its couplings by up to a factor of three, or even their sign."], "structure_in_HSE06": {"in_words": "One Ag lies 0.34 Å from a 4-fold site of Zn, with 4 O at 2.08 to 2.43 Å. One Ga lies on a 4-fold site of Zn, with 4 O at 1.83 to 1.87 Å. Those two atoms are 3.53 Å apart.", "atoms_as_element_x_y_z_spin": ["Ag -1.76 0.07 -0.06 0.44", "Ga 1.76 -0.07 0.06 0.00", "O 0.34 -1.02 -0.57 0.00", "O 3.32 -0.94 -0.51 0.00", "O 1.78 1.70 -0.52 0.00", "O 1.75 -0.07 1.93 0.00", "O -3.31 -1.21 -0.58 0.14", "O -1.41 2.06 -0.57 0.14", "O -1.53 -0.04 2.08 0.22"]}, "spin_on_all_atoms_by_element": {"HSE06": {"Ag": 0.44, "Ga": 0.0, "O": 0.54, "Zn": 0.01}, "DD-PBE0": {"Ag": 0.44, "Ga": 0.0, "O": 0.55, "Zn": 0.02}, "r²SCAN": {"Ag": 0.37, "Ga": 0.0, "O": 0.58, "Zn": 0.05}, "PBEsol": {"Ag": 0.34, "Ga": 0.0, "O": 0.58, "Zn": 0.08}, "PBEsol on the mesh": {"Ag": 0.35, "Ga": 0.0, "O": 0.58, "Zn": 0.07}}, "isotopes": {"¹⁰⁷Ag": {"I": "1/2", "γ/2π_MHz/T": -1.731, "natural_abundance_percent": 51.839, "tests_on_radicals": {"with pure d spin": {"all_electron_a_in_HSE06_MHz": 108, "VASP's_error_percent": {"HSE06": 2}}, "with s-like spin": {"all_electron_a_in_HSE06_MHz": -1759, "VASP's_error_percent": {"HSE06": 1, "r²SCAN": 1, "PBEsol": 0}}, "VASP's_error_in_b_in_HSE06_percent": 1}}, "⁶⁹Ga": {"I": "3/2", "γ/2π_MHz/T": 10.248, "Q_barn": 0.171, "natural_abundance_percent": 60.108, "tests_on_radicals": {"with s-like spin": {"all_electron_a_in_HSE06_MHz": 1783, "VASP's_error_percent": {"HSE06": -1, "r²SCAN": -3, "PBEsol": 0}}, "with pure p spin": {"all_electron_a_in_HSE06_MHz": -310, "VASP's_error_percent": {"HSE06": 22, "r²SCAN": 31, "PBEsol": 5}}, "VASP's_error_in_b_in_HSE06_percent": -2}}, "¹⁷O": {"I": "5/2", "γ/2π_MHz/T": -5.774, "Q_barn": -0.0256, "natural_abundance_percent": 0.038, "tests_on_radicals": {"with s-like spin": {"all_electron_a_in_HSE06_MHz": -275, "VASP's_error_percent": {"HSE06": 3, "r²SCAN": 15, "PBEsol": 6}}, "with pure p spin": {"all_electron_a_in_HSE06_MHz": -58.8, "VASP's_error_percent": {"HSE06": 5, "r²SCAN": 69, "PBEsol": 19}}, "VASP's_error_in_b_in_HSE06_percent": 2}}, "⁶⁷Zn": {"I": "5/2", "γ/2π_MHz/T": 2.669, "Q_barn": 0.122, "natural_abundance_percent": 4.1, "tests_on_radicals": {"with s-like spin": {"all_electron_a_in_HSE06_MHz": 577, "VASP's_error_percent": {"HSE06": -2, "r²SCAN": -1, "PBEsol": 0}}, "VASP's_error_in_b_in_HSE06_percent": 3}}}, "about_the_shells": "No symmetry was imposed on the runs. The approximate point group has those of the crystal's operations that keep the nearby atoms within 0.07 Å (0.2 Å in a flexible network, if its bonds match), and the main spins and their couplings within 15%, in HSE06 or on a mesh if one was run. Spins and tensors are averaged over it, since the supercell and its k-point often have less symmetry than the defect. Where they split like nuclei by more than that, the group found is too low. A shell is the nuclei of one element that lie about as far from the defect's middle and whose principal values match within about 5% of the largest, by symmetry or by chance. Its values are their mean, and its place, neighbours and axis are those of one of them. Only the defect's own atoms, those with the most spin and the most strongly coupled are given, and none that lies nearly as close to the defect's image in the next cell. The values are for one frozen structure, whose spin can be gathered on fewer atoms than ESR finds. A real centre that hops or tunnels between like distortions shows their average, and one on another of the host's sites may differ.", "approximate_point_group": "C1", "shells": [{"nucleus": "¹⁰⁷Ag", "count": 1, "role": "the defect's own and the one with the most spin in HSE06", "place_Å": "-1.76 0.07 -0.06", "neighbours": "4 O at 2.08 to 2.43 Å", "spin_on_each_atom": {"HSE06": 0.443, "DD-PBE0": 0.439, "r²SCAN": 0.374, "PBEsol": 0.337, "PBEsol on the mesh": 0.35}, "spin_in_its_sphere_in_HSE06": {"s": -0.003, "p": 0.004, "d": 0.427}, "isotropic_a_MHz": {"HSE06": 81.3, "DD-PBE0": 76.8, "r²SCAN": 51.0, "PBEsol": 9.21, "PBEsol on the mesh": 13.1}, "core's_part_of_a_in_HSE06_MHz": 16.5, "axial_b_MHz": {"HSE06": 28.1, "DD-PBE0": 27.7, "r²SCAN": 22.7, "PBEsol": 20.7, "PBEsol on the mesh": 21.4}, "principal_values_in_HSE06_MHz": [137, 60.2, 46.2], "axis_of_b_in_HSE06": "0.86 -0.49 -0.13"}, {"nucleus": "⁶⁹Ga", "count": 1, "role": "the defect's own", "place_Å": "1.76 -0.07 0.06", "from_the_nearest_atom_with_the_most_spin_Å": 3.53, "neighbours": "4 O at 1.83 to 1.87 Å", "spin_on_each_atom": {"HSE06": 0.0, "DD-PBE0": 0.0, "r²SCAN": 0.0, "PBEsol": 0.0, "PBEsol on the mesh": 0.0}, "isotropic_a_MHz": {"HSE06": -0.9, "DD-PBE0": -0.9, "r²SCAN": -2.0, "PBEsol": -0.83, "PBEsol on the mesh": -2.27}, "axial_b_MHz": {"HSE06": 0.28, "DD-PBE0": 0.27, "r²SCAN": 0.24, "PBEsol": 0.21, "PBEsol on the mesh": 0.22}, "principal_values_in_HSE06_MHz": [-1.27, -1.08, -0.35], "axis_of_b_in_HSE06": "0.99 -0.08 -0.10", "quadrupole_coupling_eQVzz/h_MHz": {"HSE06": -11.5, "DD-PBE0": -11.5, "r²SCAN": -11.2, "PBEsol": -11.0, "PBEsol on the mesh": -11.0}, "η_in_HSE06": 0.37}, {"nucleus": "¹⁷O", "count": 1, "place_Å": "-1.53 -0.04 2.08", "from_the_nearest_atom_with_the_most_spin_Å": 2.15, "neighbours": "3 Zn at 1.97 to 1.99 Å and 1 Ag at 2.15 Å", "spin_on_each_atom": {"HSE06": 0.216, "DD-PBE0": 0.215, "r²SCAN": 0.197, "PBEsol": 0.175, "PBEsol on the mesh": 0.18}, "spin_in_its_sphere_in_HSE06": {"s": 0.008, "p": 0.19}, "isotropic_a_MHz": {"HSE06": -51.2, "DD-PBE0": -49.7, "r²SCAN": -53.5, "PBEsol": -33.9, "PBEsol on the mesh": -31.6}, "core's_part_of_a_in_HSE06_MHz": 31.1, "axial_b_MHz": {"HSE06": -36.2, "DD-PBE0": -35.9, "r²SCAN": -32.5, "PBEsol": -27.7, "PBEsol on the mesh": -28.4}, "principal_values_in_HSE06_MHz": [-124, -15.1, -15.0], "axis_of_b_in_HSE06": "0.14 -0.08 0.99", "quadrupole_coupling_eQVzz/h_MHz": {"HSE06": -3.66, "DD-PBE0": -3.61, "r²SCAN": -3.04, "PBEsol": -2.65, "PBEsol on the mesh": -2.67}, "η_in_HSE06": 0.06}, {"nucleus": "¹⁷O", "count": 1, "place_Å": "-1.41 2.06 -0.57", "from_the_nearest_atom_with_the_most_spin_Å": 2.08, "neighbours": "3 Zn at 1.93 to 1.99 Å and 1 Ag at 2.08 Å", "spin_on_each_atom": {"HSE06": 0.14, "DD-PBE0": 0.141, "r²SCAN": 0.141, "PBEsol": 0.133, "PBEsol on the mesh": 0.137}, "spin_in_its_sphere_in_HSE06": {"s": 0.004, "p": 0.122}, "isotropic_a_MHz": {"HSE06": -21.4, "DD-PBE0": -20.3, "r²SCAN": -25.4, "PBEsol": -10.3, "PBEsol on the mesh": -11.8}, "core's_part_of_a_in_HSE06_MHz": 20.3, "axial_b_MHz": {"HSE06": -23.8, "DD-PBE0": -23.8, "r²SCAN": -23.5, "PBEsol": -21.1, "PBEsol on the mesh": -21.6}, "principal_values_in_HSE06_MHz": [-69.1, 2.5, 2.31], "axis_of_b_in_HSE06": "-0.20 0.76 -0.62", "quadrupole_coupling_eQVzz/h_MHz": {"HSE06": -1.87, "DD-PBE0": -1.87, "r²SCAN": -1.78, "PBEsol": -1.59, "PBEsol on the mesh": -1.61}, "η_in_HSE06": 0.42}, {"nucleus": "¹⁷O", "count": 1, "place_Å": "-3.31 -1.21 -0.58", "from_the_nearest_atom_with_the_most_spin_Å": 2.08, "neighbours": "3 Zn at 1.94 to 1.99 Å and 1 Ag at 2.08 Å", "spin_on_each_atom": {"HSE06": 0.136, "DD-PBE0": 0.136, "r²SCAN": 0.136, "PBEsol": 0.126, "PBEsol on the mesh": 0.128}, "spin_in_its_sphere_in_HSE06": {"s": 0.003, "p": 0.118}, "isotropic_a_MHz": {"HSE06": -19.7, "DD-PBE0": -18.7, "r²SCAN": -23.8, "PBEsol": -9.11, "PBEsol on the mesh": -10.3}, "core's_part_of_a_in_HSE06_MHz": 19.6, "axial_b_MHz": {"HSE06": -23.1, "DD-PBE0": -23.1, "r²SCAN": -22.7, "PBEsol": -20.1, "PBEsol on the mesh": -20.4}, "principal_values_in_HSE06_MHz": [-66.0, 3.62, 3.32], "axis_of_b_in_HSE06": "0.75 0.16 0.64", "quadrupole_coupling_eQVzz/h_MHz": {"HSE06": -1.92, "DD-PBE0": -1.92, "r²SCAN": -1.84, "PBEsol": -1.61, "PBEsol on the mesh": -1.6}, "η_in_HSE06": 0.31}, {"nucleus": "¹⁷O", "count": 1, "place_Å": "-1.50 -0.07 -3.08", "from_the_nearest_atom_with_the_most_spin_Å": 3.04, "neighbours": "4 Zn at 1.97 to 2.02 Å", "spin_on_each_atom": {"HSE06": 0.015, "DD-PBE0": 0.015, "r²SCAN": 0.015, "PBEsol": 0.017, "PBEsol on the mesh": 0.018}, "spin_in_its_sphere_in_HSE06": {"s": 0.001, "p": 0.011}, "isotropic_a_MHz": {"r²SCAN": -10.4, "PBEsol": -11.5, "PBEsol on the mesh": -9.16}, "core's_part_of_a_in_HSE06_MHz": 1.77, "axial_b_MHz": {"HSE06": -2.42, "DD-PBE0": -2.42, "r²SCAN": -2.41, "PBEsol": -2.35, "PBEsol on the mesh": -2.55}, "principal_values_in_HSE06_MHz": [-13.5, -6.24, -6.21], "axis_of_b_in_HSE06": "-0.32 0.18 0.93", "quadrupole_coupling_eQVzz/h_MHz": {"HSE06": 0.3, "DD-PBE0": 0.3, "r²SCAN": 0.32, "PBEsol": 0.36, "PBEsol on the mesh": 0.36}, "η_in_HSE06": 0.25}, {"nucleus": "⁶⁷Zn", "count": 1, "place_Å": "-1.47 1.85 -2.55", "from_the_nearest_atom_with_the_most_spin_Å": 3.08, "neighbours": "4 O at 1.96 to 1.99 Å", "spin_on_each_atom": {"HSE06": 0.004, "DD-PBE0": 0.004, "r²SCAN": 0.007, "PBEsol": 0.01, "PBEsol on the mesh": 0.01}, "spin_in_its_sphere_in_HSE06": {"s": -0.001, "p": -0.001, "d": 0.005}, "isotropic_a_MHz": {"HSE06": -5.78, "DD-PBE0": -5.68, "r²SCAN": -6.84, "PBEsol": -4.96, "PBEsol on the mesh": -4.33}, "axial_b_MHz": {"HSE06": 0.75, "DD-PBE0": 0.79, "r²SCAN": 1.12, "PBEsol": 1.22, "PBEsol on the mesh": 1.21}, "principal_values_in_HSE06_MHz": [-6.74, -6.31, -4.27], "axis_of_b_in_HSE06": "0.00 0.56 0.83", "quadrupole_coupling_eQVzz/h_MHz": {"HSE06": 5.74, "DD-PBE0": 5.75, "r²SCAN": 5.65, "PBEsol": 5.51, "PBEsol on the mesh": 5.49}, "η_in_HSE06": 0.89}, {"nucleus": "⁶⁷Zn", "count": 1, "place_Å": "-3.15 -1.05 -2.56", "from_the_nearest_atom_with_the_most_spin_Å": 3.07, "neighbours": "4 O at 1.96 to 1.99 Å", "spin_on_each_atom": {"HSE06": 0.004, "DD-PBE0": 0.005, "r²SCAN": 0.008, "PBEsol": 0.01, "PBEsol on the mesh": 0.01}, "spin_in_its_sphere_in_HSE06": {"s": -0.001, "p": -0.001, "d": 0.005}, "isotropic_a_MHz": {"HSE06": -5.69, "DD-PBE0": -5.59, "r²SCAN": -6.75, "PBEsol": -4.83, "PBEsol on the mesh": -4.14}, "axial_b_MHz": {"HSE06": 0.78, "DD-PBE0": 0.81, "r²SCAN": 1.14, "PBEsol": 1.21, "PBEsol on the mesh": 1.23}, "principal_values_in_HSE06_MHz": [-6.66, -6.29, -4.13], "axis_of_b_in_HSE06": "-0.49 -0.28 0.83", "quadrupole_coupling_eQVzz/h_MHz": {"HSE06": -5.57, "DD-PBE0": -5.57, "r²SCAN": -5.42, "PBEsol": -5.23, "PBEsol on the mesh": -5.25}, "η_in_HSE06": 0.82}], "agreement_between_methods": {"about": "Each is against HSE06. The overlap is 1 − Σ|s − s′|/Σ(|s| + |s′|) over all atoms, and is 1 where their spins are the same. The counts and the mean are over the shells above that have a principal value of 5 MHz or more in HSE06, and the mean is of the changes' sizes, in the principal value whose axis lies nearest to that of HSE06's largest. DD-PBE0 has nearly HSE06's share of exact exchange in this host, so their agreement is little test.", "DD-PBE0": {"overlap_of_the_atoms'_spins": 0.99, "shells_with_the_same_sign_of_a": "7 of 7", "same_strongest_shell": true, "mean_change_in_the_largest_principal_value_percent": 2}, "r²SCAN": {"overlap_of_the_atoms'_spins": 0.91, "shells_with_the_same_sign_of_a": "7 of 7", "same_strongest_shell": false, "mean_change_in_the_largest_principal_value_percent": 13}, "PBEsol": {"overlap_of_the_atoms'_spins": 0.84, "shells_with_the_same_sign_of_a": "7 of 7", "same_strongest_shell": false, "mean_change_in_the_largest_principal_value_percent": 27}}, "host_crystal": {"space_group": "P6_3mc", "primitive_cell_Å": ["3.2354 0.0000 0.0000", "-1.6177 2.8020 0.0000", "0.0000 0.0000 5.2115"], "supercell_matrix": [[2, 4, -1], [1, -3, -1], [-4, -3, -1]], "nearest_image_Å": 12.4}, "run_times": ["a rough start in PBEsol or PBEsol+U, an HSE06 relaxation, and the couplings in HSE06 and then in the three other methods, and in PBEsol on a mesh, in VASP (140 atoms): 4,017 s on 32 vCPUs (Intel Xeon)."]}